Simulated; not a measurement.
{"formula": "Gd2Sn2O7", "space_group": "Fd-3m", "property": "barrier to an ion's migration", "of": {"ion": "Gd", "charge": 3, "mechanism": "vacancy", "path": "the easiest"}, "method": {"name": "r²SCAN in a supercell, on paths from nudged elastic bands in the learned potential PET-OMat", "program": "The DFT code, with UPET 0.3.1 and ASE 3.30 for the paths"}, "notes": ["The barrier is the least energy, above the lowest form of one isolated vacancy, at which the hops that were found join into an endless path. The energy to make the vacancy, its binding to other defects, and zero-point motion are left out.", "The potential's own values and the size corrections come from structures that the learned potential PET-OMat relaxed and DFT didn't. The potential was trained on PBE, and has no notion of charge.", "Each energy has its own size correction, for the strain between the defect and its periodic copies, which the potential finds in a cell of 176 atoms. By a sum over point charges, the charge's interaction with its copies makes the barrier too high by about 0.8 eV divided by the static permittivity, which wasn't calculated.", "The search follows a limited number of forms and hops, and can miss a lower path.", "Fixed settings of the search for hops, unless a run says otherwise: BFGS relaxes the defect's forms to 0.015 eV/Å or for 150 steps, whichever comes first. A band starts with 5 to 9 images between its ends, and has springs of 1 eV/Å² and the improved tangent. FIRE moves it to 0.3 eV/Å or for 25 steps, and then, with its top image climbing and looser limits for the others, to 0.04 eV/Å or for 80 steps. A band that passes a resting place is split there. A top image that hasn't settled is then moved on its own, by BFGS. A hop is given up if its ends relax to other places, if over 0.12 eV/Å is left on its top image, or if an atom jumps over 2.2 Å between images. In a larger cell BFGS relaxes each form and saddle to 0.01 eV/Å or for 110 steps, with a saddle kept from moving along its band. Any band still running 120 minutes into the search is stopped, and so is any relaxation at 180 minutes.", "Fixed settings of DFT's correction of a hop: it takes up to 10 quasi-Newton steps, which start from the potential's force constants and move no atom over 0.2 Å. They end once the next is predicted to change the energy by under 0.02 eV, or 0.06 after the last that is allowed, and that change is added. A saddle whose first forces reach 0.15 eV/Å (rms) is also tested by a step off it, if any step is left.", "The values leave out spin–orbit coupling.", "The remaining notes are on the crystal's structure and ground state.", "The gap in r²SCAN is typically 20 to 30% too narrow, by our tests.", "r²SCAN can choose the wrong magnetic order, or give one to a crystal that really has none."], "caution": "Some of these results are doubtful; see the notes after them.", "structure": {"origin_choice": 2, "cell": {"a": 10.478}, "sites": [["Gd", "16c", 0, 0, 0], ["Sn", "16d", 0.5, 0.5, 0.5], ["O", "8a", 0.125, 0.125, 0.125], ["O", "48f", 0.4144, 0.125, 0.125]], "relaxed_in": "r²SCAN", "starting_structure": "a calculated one from the Materials Project"}, "values": {"barrier_eV": 2.91, "path_crosses_the_crystal": "in all three directions", "hops_calculated_in_DFT": [{"between": "two Gd sites", "length_Å": 3.7, "direction": "along ⟨110⟩", "saddle_above_the_lowest_form_eV": 2.91}], "neighbours_of_the_moving_ion": {"at_the_limiting_saddle": "4 O at 2.08 to 2.32 Å, 3 more O at 2.66 to 2.82 Å and 3 Sn at 2.92 to 3.29 Å", "nearest_other_atom_there": "Gd at 3.14 Å", "nearest_O_there_had_they_not_moved": "1.78 to 2.26 Å", "nearest_O_when_it_is_on_its_lattice_site": "8 at 2.27 to 2.53 Å"}, "size_correction_in_the_barrier_eV": -0.04, "by_the_learned_potential_alone": {"barrier_eV": 2.91, "energies_along_the_limiting_hop_without_size_correction_eV": [0.0, 0.41, 1.72, 2.81, 2.96, 2.83, 1.79, 0.44, 0.01], "limiting_hop_bows_by_Å": 0.9}}, "ground_state": {"method": "r²SCAN", "program": "dft", "energy_above_hull_meV_per_atom": 0, "magnetic_order": "antiferromagnetic"}, "notes_on_the_results": {"notes": ["The supercell has 88 atoms and repeats every 10.5 Å, with the crystal's lattice held. The vacancy is made by removing Gd³⁺, against a uniform background charge, so no polaron goes with it. A real vacancy may take a lower charge than that.", "For the vacancy, DFT's energy is that of a structure which the potential relaxed and DFT didn't, since DFT's forces on it were already small.", "The supercell's net moment is 7.0 μB with the vacancy at rest, and 7.0 at the saddle, where the moving Gd has 6.8. Each was started from one pattern of spins, and other states of the spins or orbitals, which weren't searched, could shift the barrier. Hops that differ only in the spins of their two sites count as one, so another of them may be lower.", "On the potential's vacancy and saddle, r²SCAN found forces of 0.08 eV/Å (rms). Relaxing the saddle in r²SCAN moved atoms by up to 0.17 Å. That took 1 step for the saddle.", "For such a defect a potential can be much farther from DFT than for a simple ion in a salt. To the potential this lattice is squeezed, with a mean pressure of 5.1 GPa, which can shift its own values. PET-OMat takes no spins as input, and learned mostly from parallel ones.", "In the supercell the potential has 2.96 eV for the saddle that limits its own easiest path, and on the same structures, with no atom moved, a second potential, MACE-MPA-0, has 3.08 eV."]}, "run_times": {"this_property": ["The learned potential PET-OMat, relaxations and nudged elastic bands for a vacancy's hops (87 atoms, at least 1 path, minima and saddles relaxed again with 175 atoms): 90 s on 16 vCPUs (Intel Xeon).", "The learned potential PET-OMat, finite-difference Hessian to precondition DFT's steps, 2 runs (87 atoms): 78 s each on 4 vCPUs (AMD EPYC).", "r²SCAN single point, 3 runs (87 atoms, 1 k-point, spin-polarised, charged cell): 22 to 25 s each on 16 vCPUs (AMD EPYC), summing to 72 s.", "Together these used 54 vCPU-minutes."]}}